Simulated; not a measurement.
{"formula": "SrGa2S4", "space_group": "Cccm", "property": "Seebeck coefficient against doping and temperature", "of": {"carriers": "holes"}, "method": {"name": "Boltzmann equation at a constant relaxation time, on HSE06's bands with spin–orbit coupling, as our own script fitted them to its levels and r²SCAN's", "program": "The DFT code and BoltzTraP2 26.3.1", "known_error": "In our only tests with gaps over 1 eV in r²SCAN, on three oxides and TiCoSb, whose gaps reach 2.2 eV, it fell short of all 14 measured coefficients, typically by a third. Our checks add no k-points between the lines that a note describes, so a value can occasionally be off by several times what they show, above all where many bands cross near an edge, as in a supercell."}, "notes": ["Each mass is that of one parabolic band with as many holes and the same conductivity or Seebeck coefficient.", "The values without an axis are for grains of all orientations side by side.", "While one sign of carrier conducts, the coefficient depends on how the relaxation time changes with energy, and not on its length. The second set of values has scattering in proportion to the density of states, which in doped crystals missed measurements by more, nearly always falling short, and sometimes had the wrong sign.", "The highest power factor is sought among the dopings of 10¹⁷ to 10²¹ per cm³ that give the coefficient the carriers' own sign, and leave the Fermi level within 0.5 eV of the gap.", "Doping only moves the Fermi level in the static crystal's bands, which is crude at 10²¹ per cm³. Phonon drag and polarons are left out, and whether the crystal can be so doped or so heated isn't calculated.", "The remaining notes are on the crystal's structure and ground state.", "A real form can lie above another if it is made at high pressure or temperature. DFT can also misrank two forms, as r²SCAN puts rutile above anatase, and hcp Co above bcc.", "The gap in r²SCAN is typically 20 to 30% too narrow, by our tests."], "caution": "The crystal's structure or ground state is in some doubt; see the notes after the results.", "structure": {"cell": {"a": 6.023, "b": 10.508, "c": 10.562}, "sites": [["Sr", "4a", 0, 0, 0.25], ["Ga", "8l", 0.0012, 0.2629, 0], ["S", "8k", 0.25, 0.25, 0.1636], ["S", "8l", 0.2318, 0.9133, 0]], "relaxed_in": "r²SCAN", "starting_structure": "a calculated one from the Materials Project"}, "values": {"net_doping_per_cm3": [1e+18, 1e+19, 1e+20, 1e+21], "seebeck_coefficient_microvolt_per_K": {"300 K": [625, 427, 234, 70], "600 K": [702, 504, 307, 121], "900 K": [744, 545, 347, 155]}, "seebeck_coefficient_with_scattering_by_density_of_states_microvolt_per_K": {"300 K": [573, 376, 192, 56], "600 K": [667, 469, 274, 97], "900 K": [710, 512, 315, 124]}, "seebeck_coefficient_by_axis_microvolt_per_K": {"a": {"300 K": [632, 434, 241, 75], "600 K": [712, 513, 316, 131], "900 K": [757, 558, 361, 170]}, "b": {"300 K": [603, 405, 212, 58], "600 K": [681, 482, 286, 105], "900 K": [724, 526, 328, 139]}, "c": {"300 K": [688, 489, 287, 84], "600 K": [733, 534, 335, 132], "900 K": [760, 561, 362, 161]}}, "conductivity_over_relaxation_time_1e18_per_ohm_m_s": {"300 K": [0.029, 0.28, 2.8, 24], "600 K": [0.025, 0.25, 2.5, 22], "900 K": [0.023, 0.23, 2.2, 20]}, "conductivity_over_relaxation_time_by_axis_1e18_per_ohm_m_s": {"a": {"300 K": [0.023, 0.23, 2.3, 21], "600 K": [0.022, 0.22, 2.2, 20], "900 K": [0.02, 0.2, 2.0, 19]}, "b": {"300 K": [0.048, 0.48, 4.5, 30], "600 K": [0.035, 0.35, 3.4, 27], "900 K": [0.029, 0.29, 2.8, 24]}, "c": {"300 K": [0.015, 0.15, 1.6, 21], "600 K": [0.019, 0.19, 1.9, 20], "900 K": [0.019, 0.19, 1.9, 18]}}, "fermi_level_below_the_valence_band_top_eV": {"300 K": [-0.12, -0.06, 0.0, 0.12], "600 K": [-0.3, -0.18, -0.06, 0.11], "900 K": [-0.5, -0.32, -0.14, 0.08]}, "conductivity_mass_in_electron_masses": {"300 K": [0.99, 0.99, 1.0, 1.2], "600 K": [1.1, 1.1, 1.1, 1.3], "900 K": [1.2, 1.3, 1.3, 1.4]}, "seebeck_mass_in_electron_masses": {"300 K": [2.8, 2.8, 2.8, 2.4], "600 K": [2.5, 2.5, 2.5, 2.3], "900 K": [2.3, 2.3, 2.3, 2.1]}, "highest_power_factor_over_relaxation_time_1e10_W_per_m_K2_s": {"300 K": 18, "600 K": 36, "900 K": 50}, "doping_at_that_power_factor_per_cm3": {"300 K": 3e+20, "600 K": 5e+20, "900 K": 8e+20}, "seebeck_coefficient_at_that_power_factor_microvolt_per_K": {"300 K": 154, "600 K": 168, "900 K": 174}, "gap_of_these_bands_eV": 3.86}, "ground_state": {"method": "r²SCAN", "program": "dft", "energy_above_hull_meV_per_atom": 14, "magnetic_order": "none"}, "notes_on_the_results": {"notes": ["The bands are r²SCAN's, corrected by a fit to HSE06's own levels at 49 k-points. Near the edges the fit misses a point that is left out of it by about 7 meV, on average.", "The bands have a gap of 3.86 eV, against a gap of 3.14 eV in r²SCAN with spin–orbit coupling.", "Within 0.3 eV of their top, the valence bands have maxima at the zone-boundary point k = (0, 0, 0.5) (one valley, shared by 2 bands), at a point near k = (0, 0.44, 0) (2 valleys, 0.03 eV lower) and at Γ (one valley, 0.09 eV lower). Here k is in the reciprocal axes of the conventional cell. Valleys with a barrier of under 15 meV between them count as one. Where two bands cross, the interpolation can make the crossing look like a valley.", "The sums count the calculated bands' states within 1.2 eV of the band edges, with BoltzTraP2's limit on the Fermi function's argument (fd._FD_XMAX) set to 60. For the second set, our script finds the mean squared velocity at each energy in bins of 0.005 meV, on up to eight randomly shifted k-meshes.", "BoltzTraP2 interpolated the bands from 521 k-points that symmetry leaves distinct, and misses further points near the edges by about 1 meV. The crystal's lattice planes lie up to 10.6 Å apart, so each k-point near a band edge was put on a line of 12 across the zone, at right angles to those planes. As a check, the sums were repeated with lines of half as many, and with a Fourier series that is smoother from one line to the next, each time with other random shifts. That changes the given tables of Seebeck coefficients and conductivities by 1% or less, with a coefficient's size taken as at least 86 μV/K and at most 500.", "The remaining notes are on the crystal's structure and ground state.", "The crystal lies 14 meV per atom above another structure of this formula, one from the Materials Project in space group Fddd."]}, "run_times": {"this_property": ["r²SCAN+SOC single point with band energies, 7 runs (14 atoms, 32 k-points): from 10 s (bands at 5 k-points) to 59 s (bands at 118 k-points) on 16 vCPUs, summing to 3.1 min.", "Gaussian-process model of a hybrid's correction to the bands, 4 runs: 1 to 2 s each on 4 vCPUs (AMD EPYC), summing to 7 s.", "HSE06+SOC single point with band energies, 3 runs (14 atoms, 16 k-points, light settings): from 91 s (bands at 12 k-points) to 2.1 min (bands at 18 k-points) on 16 vCPUs (AMD EPYC), summing to 5.3 min.", "r²SCAN+SOC single point with band energies, 3 runs (14 atoms, 32 k-points): from 87 s (bands at 88 k-points) to 2.9 min (bands at 89 k-points) on 16 vCPUs (Intel Xeon), summing to 7.3 min.", "BoltzTraP2, band interpolation and Boltzmann transport, 3 runs (14 atoms, 14 bands): from 21 s (521 irreducible k-points) to 23 s (438 irreducible k-points) on 4 vCPUs (AMD EPYC), summing to 66 s.", "BoltzTraP2, band interpolation and search for valleys (14 atoms, 14 bands, 261 irreducible k-points): 2 s on 4 vCPUs (AMD EPYC).", "Together these used 4.3 vCPU-hours."]}}